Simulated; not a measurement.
{"formula": "BiCr2WO8", "space_group": "Cmmm", "property": "phonon spectrum", "method": {"name": "harmonic phonons by finite displacements in r²SCAN+U", "program": "Our DFT code for the forces and phonopy 4.13 for the dynamical matrices, with our own scripts for the force constants, their interpolation and the sums", "known_error": "In our tests of r²SCAN, 11 of 136 crystals with a measured structure had an imaginary mode, and in 7 crystals whose lowest mode was at 20i to 73i cm⁻¹, VASP's lay within 9 cm⁻¹ of it. Those tests had phonopy's usual interpolation, and not this one, which hasn't been tested against measurement. It's least sure for the softest sound waves, which it can make too stiff or too soft, above all in layers, chains or molecules."}, "notes": ["The force constants are from frozen waves at 6 distinct wavevectors, on a superlattice that is at least 9 Å across.", "In its magnetic state the force constants repeat in a cell 2 times the primitive one, in which modes are counted.", "The electrons are smeared by 0.15 eV, which weakens any anomaly that comes from the Fermi surface.", "The modes are counted in a larger cell than the crystal's primitive one, and each wave holds several of the crystal's own. So Γ, the zone's boundary and a wave that doubles the cell are here the larger cell's, and no frequency counts as the crystal's value at one of those.", "The forces are those of its calculated ferrimagnetic order at 0 K.", "r²SCAN can invent an imaginary mode in a magnetic metal: in our test it gave a stable ferromagnet (hcp Co) a large one, in two programs.", "The k-points can move a metal's low modes far: in our tests a denser mesh raised one by half in one metal, and made a large imaginary one real in another.", "A negative frequency is an imaginary one.", "Wavevectors q are in the reciprocal axes of the conventional cell.", "The vibrations are calculated without spin–orbit coupling, which can shift them with such heavy atoms.", "The remaining notes are on the crystal's structure and ground state.", "r²SCAN+U can choose the wrong magnetic order, or give one to a crystal that really has none."], "caution": "Some of these results are doubtful; see the notes after them.", "structure": {"cell": {"a": 6.545, "b": 6.583, "c": 6.367}, "sites": [["Bi", "2a", 0, 0, 0], ["Cr", "4l", 0, 0.5, 0.2575], ["W", "2d", 0, 0, 0.5], ["O", "4g", 0.3256, 0, 0], ["O", "4h", 0.2971, 0, 0.5], ["O", "8n", 0, 0.2005, 0.282]], "relaxed_in": "r²SCAN+U (U = 1 eV on Cr and 3 eV on W)", "starting_structure": "a calculated one from the Alexandria database"}, "values": {"has_imaginary_modes": true, "most_imaginary_frequency_cm-1": -296, "most_imaginary_at": "q = (1/2, 1/2, 0), in the larger cell", "highest_frequency_cm-1": 837, "dispersion_in_the_larger_cell_cm-1": {"(ζ, 0, 0)": {"ζ = 0": [-18, 0, 0, 0, 53, 81, 84, 84, 126, 129, 136, 159, 163, 173, 179, 180, 196, 199, 243, 247, 258, 262, 262, 264, 270, 272, 285, 288, 288, 288, 291, 301, 303, 315, 317, 319, 327, 351, 359, 361, 377, 413, 427, 427, 429, 430, 430, 432, 449, 454, 456, 482, 496, 497, 501, 510, 522, 524, 525, 530, 534, 566, 614, 625, 634, 639, 640, 680, 682, 699, 830, 832], "ζ = 1/2*": [-150, 31, 59, 64, 67, 100, 111, 116, 127, 141, 144, 150, 160, 168, 185, 193, 199, 216, 219, 241, 241, 245, 256, 260, 272, 275, 281, 282, 297, 302, 311, 311, 318, 321, 323, 325, 345, 346, 357, 363, 380, 381, 387, 404, 415, 418, 435, 442, 446, 460, 461, 480, 492, 498, 509, 509, 515, 524, 537, 556, 574, 581, 606, 617, 640, 643, 644, 651, 679, 689, 832, 836], "ζ = 1": [31, 59, 75, 80, 96, 97, 113, 115, 142, 147, 150, 164, 166, 171, 184, 195, 206, 208, 208, 227, 234, 245, 246, 255, 262, 265, 271, 280, 281, 282, 285, 303, 322, 324, 328, 363, 364, 364, 369, 375, 375, 390, 395, 402, 409, 413, 439, 448, 459, 465, 469, 469, 474, 476, 481, 489, 503, 516, 519, 524, 525, 544, 606, 638, 643, 661, 677, 691, 701, 713, 824, 826]}, "(0, ζ, 0)": {"ζ = 0": [-18, 0, 0, 0, 53, 81, 84, 84, 126, 129, 136, 159, 163, 173, 179, 180, 196, 199, 243, 247, 258, 262, 262, 264, 270, 272, 285, 288, 288, 288, 291, 301, 303, 315, 317, 319, 327, 351, 359, 361, 377, 413, 427, 427, 429, 430, 430, 432, 449, 454, 456, 482, 496, 497, 501, 510, 522, 524, 525, 530, 534, 566, 614, 625, 634, 639, 640, 680, 682, 699, 830, 832], "ζ = 1/2*": [-33, 52, 59, 71, 75, 84, 105, 126, 140, 142, 148, 154, 163, 169, 171, 186, 208, 210, 217, 223, 230, 245, 250, 261, 264, 266, 271, 278, 283, 292, 296, 304, 317, 320, 320, 333, 341, 360, 379, 386, 388, 408, 410, 417, 421, 426, 432, 434, 441, 458, 462, 472, 477, 482, 488, 496, 497, 528, 530, 533, 574, 585, 603, 624, 629, 652, 666, 677, 699, 704, 815, 817], "ζ = 1": [31, 59, 75, 80, 96, 97, 113, 115, 142, 147, 150, 164, 166, 171, 184, 195, 206, 208, 208, 227, 234, 245, 246, 255, 262, 265, 271, 280, 281, 282, 285, 303, 322, 324, 328, 363, 364, 364, 369, 375, 375, 390, 395, 402, 409, 413, 439, 448, 459, 465, 469, 469, 474, 476, 481, 489, 503, 516, 519, 524, 525, 544, 606, 638, 643, 661, 677, 691, 701, 713, 824, 826]}, "(0, 0, ζ)": {"ζ = 0": [-18, 0, 0, 0, 53, 81, 84, 84, 126, 129, 136, 159, 163, 173, 179, 180, 196, 199, 243, 247, 258, 262, 262, 264, 270, 272, 285, 288, 288, 288, 291, 301, 303, 315, 317, 319, 327, 351, 359, 361, 377, 413, 427, 427, 429, 430, 430, 432, 449, 454, 456, 482, 496, 497, 501, 510, 522, 524, 525, 530, 534, 566, 614, 625, 634, 639, 640, 680, 682, 699, 830, 832], "ζ = 1/8*": [-14, 22, 25, 46, 52, 64, 76, 99, 114, 125, 131, 137, 164, 167, 173, 179, 212, 220, 241, 246, 252, 258, 259, 260, 269, 282, 284, 288, 288, 290, 295, 302, 304, 314, 316, 316, 320, 350, 352, 358, 377, 413, 424, 425, 429, 431, 432, 433, 447, 452, 462, 483, 493, 493, 501, 511, 523, 525, 529, 534, 534, 562, 614, 622, 634, 639, 642, 676, 686, 698, 830, 832], "ζ = 1/4": [-11, 42, 42, 46, 51, 66, 77, 94, 101, 110, 117, 145, 145, 171, 176, 179, 231, 231, 236, 247, 248, 252, 253, 263, 266, 283, 287, 289, 290, 291, 303, 304, 307, 312, 313, 313, 314, 339, 355, 355, 378, 414, 420, 423, 431, 431, 432, 436, 444, 448, 470, 483, 488, 492, 501, 511, 523, 527, 528, 533, 549, 551, 616, 619, 634, 639, 644, 674, 689, 697, 831, 832]}}, "density_of_states": {"bin_width_cm-1": 50, "percent_of_modes": [1, 5, 8, 8, 9, 11, 9, 7, 9, 8, 6, 4, 6, 4, 1, 0, 3], "percent_imaginary": 1.0}, "mean_frequency_cm-1": null, "zero_point_energy_meV_per_atom": null, "vibrational_entropy_J_per_K_mol_atoms": null, "isochoric_heat_capacity_J_per_K_mol_atoms": null}, "ground_state": {"method": "r²SCAN+U", "program": "our DFT code", "energy_above_hull_meV_per_atom": 122, "magnetic_order": "ferrimagnetic", "kind_of_order_is_decided_in_this_method": false}, "notes_on_the_results": {"notes": ["For the interpolation, each force constant is shared among its pair's periodic images, with weights that fall as the seventh power of their distance, and the shares are then adjusted to meet Born and Huang's conditions of rotational invariance and zero stress. That leaves the modes at the superlattice's own wavevectors as they were calculated.", "The imaginary modes weren't calculated again with more k-points, although too few can make one where the bands are steep.", "There are imaginary modes at 4 of the 6 wavevectors that were calculated. The lowest calculated mode is 296i cm⁻¹ at q = (1/2, 1/2, 0). It has 91% of its kinetic energy on O. O moves furthest. So the crystal, as calculated, would distort at 0 K.", "At Γ the optical modes are at 18i, 53, 81, 84, 84, 126, 129, 136, 159, 163, 173, 179, 180, 196, 199, 243, 247, 258, 262, 262, 264, 270, 272, 285, 288, 288, 288, 291, 301, 303, 315, 317, 319, 327, 351, 359, 361, 377, 413, 427, 427, 429, 430, 430, 432, 449, 454, 456, 482, 496, 497, 501, 510, 522, 524, 525, 530, 534, 566, 614, 625, 634, 639, 640, 680, 682, 699, 830 and 832 cm⁻¹.", "On the zone's boundary, where a wave doubles the cell, the lowest mode at each point is 296i cm⁻¹ at q = (1/2, 1/2, 0), 131i cm⁻¹ at q = (1/2, 1/2, 1/4), 11i cm⁻¹ at q = (0, 0, 1/4), 31 cm⁻¹ at q = (0, 1, 0) and 38 cm⁻¹ at q = (0, 1, 1/4).", "The sums over the modes don't count as values, since they need every mode to be real. With every imaginary mode, which is 1.0% of all, taken as a real one of the same size, the sums over the zone give a mean frequency of 362 cm⁻¹, a zero-point energy of 67.4 meV per atom, and at 298 K an entropy of 18.9 and a heat capacity of 19.0 J/(K·mol of atoms). The lowest gap in the spectrum runs from 716 to 814 cm⁻¹.", "It's calculated as a metal, without LO–TO splitting, so if the real crystal has a gap, the top of each band of modes may be too low.", "The dispersion's lines are in the reciprocal axes of the conventional cell, and run from Γ up to the wave that doubles the cell in which modes are counted, so each point also has the modes that are folded onto it. A point with * is interpolated, which is least sure for the lowest branches, and can make a real mode imaginary, or an imaginary one real. On a superlattice under 10 Å across, a low mode with * can be off by half or more, as one was in our test of HfVGe.", "The remaining notes are on the crystal's structure and ground state.", "The magnetic order is undecided, since the lowest states are too close to rank with confidence.", "In its magnetic order, a distortion shifts atoms by up to 0.05 Å, which is averaged out in the structure that is given.", "The crystal comes out as a metal with its U, which suits insulators: a U favours moments, and an order of charges or orbitals that would open a gap can be missed."]}, "run_times": {"this_property": ["Our DFT code, r²SCAN+U single point, 103 runs (spin-polarised): from 23 s (24 atoms, 128 k-points) to 3.4 min (48 atoms, 64 k-points) on 16 vCPUs (AMD EPYC), summing to 3.4 h.", "phonopy, phonon spectrum and thermal properties from given force constants (24 atoms): 2 s on 4 vCPUs (AMD EPYC).", "phonopy, phonon spectrum and thermal properties from given force constants (24 atoms): 7 s on 1 vCPU (Intel Xeon).", "phonopy, phonon density of states from given force constants (24 atoms): 1 s on 1 vCPU (Intel Xeon).", "phonopy, phonon dispersion from given force constants (24 atoms): 1 s on 1 vCPU (Intel Xeon).", "Together these used 54 vCPU-hours."]}}